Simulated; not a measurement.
{"formula": "Cr3B7O13Br", "space_group": "F-43c", "property": "magnetic ordering temperature, exchange couplings and magnons", "method": {"name": "r²SCAN+U (U = 1 eV on Cr) fit to collinear orders' energies, with a classical Monte Carlo", "program": "The DFT code and UppASD 6.0.2", "known_error": "On oxides and fluorides with a U it was mostly too low, and came within a quarter of the measured ordering temperature for 7 of 9 in our first test but only 1 of 11 in a second, where it gave 0.1 to 2 times the measured one, and it was far too high for a ferromagnetic iodide."}, "notes": ["These values belong to the calculated collinear order, which may well not be the real one, and another order would have others.", "The couplings are from the energies of collinear orders, with the relaxed crystal held. 12 runs were made, in cells of up to 96 atoms. The k-meshes have 18 to 27 points.", "The model leaves out anisotropy, which can hold a collinear order against a small gain.", "The Curie–Weiss temperature is much rougher than an ordering temperature, and can have the wrong sign where couplings compete.", "A coupling's neighbours are the number of such pairs that an atom of its first site has, on average.", "With the same couplings, quantum spins S would have mean-field and Curie–Weiss temperatures (S + 1)/S times as large as these classical ones.", "With a U the couplings and magnons may still be too strong. Classical spins order too low, which can hide that in the temperature.", "The remaining notes are on the crystal's structure and ground state.", "In our tests on oxides, the gap in r²SCAN with a U missed measured ones by 0.5 eV on average, and was about as often too wide as too narrow.", "r²SCAN+U can choose the wrong magnetic order, or give one to a crystal that really has none."], "caution": "Some of these results are doubtful; see the notes after them.", "values": {"neel_temperature_K": null, "mean_field_temperature_K": null, "curie_weiss_temperature_K": -56, "model_keeps_the_order": false, "magnon_bandwidth_meV": null, "mean_spins_with_what_they_induce_μB": {"Cr": 4.0}, "chief_couplings": [{"pair": "Cr–Cr", "distance_Å": 4.29, "neighbours": 8, "spins": "half opposed", "J_meV": 0.29}, {"pair": "Cr–Cr", "distance_Å": 6.07, "neighbours": 2, "spins": "opposed", "J_meV": -8.8}, {"pair": "Cr–Cr", "distance_Å": 6.07, "neighbours": 4, "spins": "opposed", "J_meV": 0.17}, {"pair": "Cr–Cr", "distance_Å": 7.44, "neighbours": 16, "spins": "half opposed", "J_meV": 0.0}, {"pair": "Cr–Cr", "distance_Å": 8.59, "neighbours": 8, "spins": "parallel", "J_meV": 0.01}, {"pair": "Cr–Cr", "distance_Å": 8.59, "neighbours": 4, "spins": "parallel", "J_meV": 0.0}]}, "structure": {"cell": {"a": 12.141}, "sites": [["Cr", "24c", 0, 0.25, 0.25], ["B", "24d", 0.25, 0, 0], ["B", "32e", 0.0799, 0.0799, 0.0799], ["O", "8a", 0, 0, 0], ["O", "96h", 0.0191, 0.0963, 0.1797], ["Br", "8b", 0.25, 0.25, 0.25]], "relaxed_in": "r²SCAN+U (U = 1 eV on Cr)", "starting_structure": "a measured one from the Crystallography Open Database"}, "ground_state": {"method": "r²SCAN+U", "program": "dft", "energy_above_hull_meV_per_atom": 0, "magnetic_order": "antiferromagnetic"}, "notes_on_the_results": {"notes": ["They are fitted to E = −Σ J e·e over pairs of unit vectors, so a positive J favours parallel spins. There are 7 couplings, out to 8.6 Å, which take in those of longer bonds. The fit misses the energies by 0.00 meV per spin, where those energies span 18 meV per spin. One of the orders lies 0.43 meV per spin below the calculated order.", "All of one atom's couplings add up to: Cr +16.9 meV. In such a sum each counts as positive where it favours this order. In the model, parallel spins lie 16 meV per spin above this order, with the structure held.", "Cooled in UppASD, the model ends in a spiral or canted state, 0.65 meV per spin below this order. That gain is 7.1% of the cooled state's energy. In that state the Cr–Cr pairs at 4.29 Å that are opposed in this order have a mean cosine of 0.00, and the Cr–Cr pairs at 6.07 Å that are opposed in this order have a mean cosine of +0.33.", "In a classical Monte Carlo (UppASD) the cooled state orders at 20 K, against 70 K in mean field. Since that state isn't the collinear order that was calculated, neither of its temperatures is given as a value.", "The remaining notes are on the crystal's structure and ground state.", "The lowest calculated mixture of competing phases rests on the fitted energy of Cr, with which that metal's compounds are usually off by 0.1 eV for each of its atoms, and seldom by over 0.3. Alloys and other metal-rich compounds of Cr are left out in r²SCAN+U, and one of them might lower the mixture."]}, "run_times": {"this_property": ["r²SCAN+U single point, 11 runs (spin-polarised): from 15 s (48 atoms, 3×3×3 k-mesh) to 79 s (96 atoms, 18 k-points) on 16 vCPUs (AMD EPYC), summing to 8.0 min.", "r²SCAN+U single point (48 atoms, 3×3×3 k-mesh, spin-polarised): 27 s on 4 vCPUs (AMD EPYC).", "UppASD, classical Heisenberg Monte Carlo temperature scan with the model's ground state (6 spins and 126 couplings per cell, supercells of some thousands of spins): 24 s on 16 vCPUs (AMD EPYC).", "Together these used 2.3 vCPU-hours."]}}